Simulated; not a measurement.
{"formula": "K2Ag2PbF6", "space_group": "C2/m", "property": "electric field gradients and quadrupole couplings", "method": {"name": "r²SCAN", "program": "dft", "known_error": "In our tests on 74 crystals, 83 quadrupole couplings of various elements lay typically 10% from the measured ones, and within 25% four times in five, though small ones can be far off."}, "notes": ["The gradients are for atoms at rest. Vzz is the tensor's principal value of largest size. A coupling is the size of eQVzz/h, for the isotope's tabulated quadrupole moment Q (Stone, IAEA, INDC(NDS)-0833, 2021). A site's number counts its element's sites in the structure's order.", "Spin–orbit coupling is left out, which can move the gradients at and beside Pb. In our tests it moved some heavy elements' by next to nothing, and Bi's in Bi₂Se₃ by over half.", "We haven't compared a gradient at Pb with measurement, so the known error doesn't cover it.", "The remaining notes are on the crystal's structure and ground state.", "r²SCAN puts Cu's and Ag's filled d levels too high, so such a compound's gap is typically 1 to 2 eV too narrow, and can close.", "With spin–orbit coupling a gap in r²SCAN is usually too narrow, so it needn't be nearer the real one than the gap without."], "caution": "Some of these results are doubtful; see the notes after them.", "structure": {"cell": {"a": 11.871, "b": 6.208, "c": 6.118, "beta": 115.42}, "sites": [["K", "4i", 0.2347, 0, 0.6564], ["Ag", "4i", 0.4189, 0, 0.2571], ["Pb", "2a", 0, 0, 0], ["F", "4i", 0.2171, 0, 0.068], ["F", "8j", 0.0787, 0.2607, 0.3315]], "relaxed_in": "r²SCAN", "starting_structure": "a calculated one from the Alexandria database"}, "values": {"sites": {"K": {"Vzz_1e21_V_per_m2": -0.88, "asymmetry": 0.4, "Vzz_axis": "at 51° to its shortest bond (to F)", "isotope": "39K", "quadrupole_coupling_size_MHz": 1.28, "highest_NQR_line_MHz": 0.656}, "Ag": {"Vzz_1e21_V_per_m2": 13.1, "asymmetry": 0.85}, "Pb": {"Vzz_1e21_V_per_m2": -11.2, "asymmetry": 0.36}, "F1": {"Vzz_1e21_V_per_m2": 8.53, "asymmetry": 0.04}, "F2": {"Vzz_1e21_V_per_m2": -3.79, "asymmetry": 0.8}}}, "ground_state": {"method": "r²SCAN", "program": "dft", "energy_above_hull_meV_per_atom": 86, "magnetic_order": "none"}, "notes_on_the_results": {"notes": ["Where the asymmetry is near 1, Vzz's sign and axis say little."]}, "run_times": {"this_property": ["r²SCAN single point with electric field gradients (11 atoms, 192 k-points): 27 s on 4 vCPUs (Intel Xeon)."]}}